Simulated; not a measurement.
{"series": "The ions of Ti(OH)2X, in the gas", "what_changes": "the ligand X", "about": "These values are gathered from the members' own records, and the series may have further members that aren't given here. A pair of members is compared in the methods that have both. The methods disagree on it if two put it in opposite orders, each by more than any stated margin, and it's otherwise too close to tell if one is within that margin. Signs are counted likewise. A percentage is null where the mean size is within the margin. Agreement between methods doesn't show that they're right.", "quantities": [{"quantity": "the vertical ionisation energy, in eV", "methods_and_checks": ["Single points in PySCF, in a triple-zeta basis with diffuse functions (quadruple zeta for CCSD(T)), on ωB97X-D3(BJ) structures, with a shared spin–orbit shift and, unless the value is vertical, zero-point energy. A member may never have been made. The check that follows covers only the members that are marked as within it. On 24 measured vertical ionisation energies of transition metals' compounds (d⁰ and d¹⁰ halides and oxides, metallocenes and two carbonyls), ωB97M-V is off by a mean of 0.22 eV (2.3%), which passes the limit of 5% that was set beforehand, as do its trends."], "members": [{"member": "TiCp(OH)2 (X = Cp)", "ωB97M-V": 7.02, "PBE0-D3(BJ)": 6.9, "r²SCAN-D4": 6.68, "B2GP-PLYP-D3(BJ)": 6.69, "CCSD(T)": 6.81}, {"member": "TiF(OH)2 (X = F)", "note": "CCSD(T) is unsure, since its triples move it by 0.61 eV for this value.", "ωB97M-V": 8.4, "PBE0-D3(BJ)": 8.31, "r²SCAN-D4": 7.99, "B2GP-PLYP-D3(BJ)": 8.17, "CCSD(T)": 8.25}, {"member": "TiCl(OH)2 (X = Cl)", "note": "CCSD(T) is unsure, since its triples move it by 0.66 eV for this value.", "ωB97M-V": 8.41, "PBE0-D3(BJ)": 8.27, "r²SCAN-D4": 7.94, "B2GP-PLYP-D3(BJ)": 8.1, "CCSD(T)": 8.2}, {"member": "Ti(NMe2)(OH)2 (X = NMe2, dimethylamido)", "ωB97M-V": 6.86, "PBE0-D3(BJ)": 6.72, "r²SCAN-D4": 6.47, "B2GP-PLYP-D3(BJ)": 6.47, "CCSD(T)": 6.58}, {"member": "Ti(OH)3 (X = OH, hydroxo)", "ωB97M-V": 7.77, "PBE0-D3(BJ)": 7.67, "r²SCAN-D4": 7.37, "B2GP-PLYP-D3(BJ)": 7.52, "CCSD(T)": 7.61}], "agreement": {"margin": 0.05, "all methods": {"on_each_member's_sign": {"agree": 5, "disagree": 0}, "on_each_pair's_order": {"agree": 9, "disagree": 0, "too_close_to_tell": 1}}, "PBE0-D3(BJ) against ωB97M-V": {"on_each_member's_sign": {"agree": 5, "disagree": 0}, "on_each_pair's_order": {"agree": 9, "disagree": 0, "too_close_to_tell": 1}, "mean_difference": -0.118, "mean_absolute_difference_as_percent_of_the_mean_size": 1.5, "mean_absolute_difference_in_changes_between_members_as_percent_of_their_mean_size": 3.1}, "r²SCAN-D4 against ωB97M-V": {"on_each_member's_sign": {"agree": 5, "disagree": 0}, "on_each_pair's_order": {"agree": 9, "disagree": 0, "too_close_to_tell": 1}, "mean_difference": -0.402, "mean_absolute_difference_as_percent_of_the_mean_size": 5.2, "mean_absolute_difference_in_changes_between_members_as_percent_of_their_mean_size": 6.2}, "B2GP-PLYP-D3(BJ) against ωB97M-V": {"on_each_member's_sign": {"agree": 5, "disagree": 0}, "on_each_pair's_order": {"agree": 9, "disagree": 0, "too_close_to_tell": 1}, "mean_difference": -0.302, "mean_absolute_difference_as_percent_of_the_mean_size": 3.9, "mean_absolute_difference_in_changes_between_members_as_percent_of_their_mean_size": 8.9}, "CCSD(T) against ωB97M-V": {"on_each_member's_sign": {"agree": 5, "disagree": 0}, "on_each_pair's_order": {"agree": 9, "disagree": 0, "too_close_to_tell": 1}, "mean_difference": -0.202, "mean_absolute_difference_as_percent_of_the_mean_size": 2.6, "mean_absolute_difference_in_changes_between_members_as_percent_of_their_mean_size": 6.9}}}, {"quantity": "the adiabatic ionisation energy, in eV", "methods_and_checks": ["Single points in PySCF, in a triple-zeta basis with diffuse functions (quadruple zeta for CCSD(T)), on ωB97X-D3(BJ) structures, with a shared spin–orbit shift and, unless the value is vertical, zero-point energy. A member may never have been made. Each ion has the lowest form that any start reached. Other isomers weren't searched for, and may lie lower. The check that follows covers only the members that are marked as within it. On 23 measured adiabatic ionisation energies of transition metals' compounds (small oxides, carbonyls, Cp compounds and three monofluorides), ωB97M-V is off by a mean of 0.22 eV (2.9%), which passes the limit of 5% that was set beforehand, as do its trends."], "members": [{"member": "TiCp(OH)2 (X = Cp)", "ωB97M-V": 6.86, "PBE0-D3(BJ)": 6.74, "r²SCAN-D4": 6.58, "B2GP-PLYP-D3(BJ)": 6.58, "CCSD(T)": 6.67}, {"member": "TiF(OH)2 (X = F)", "ωB97M-V": 8.06, "PBE0-D3(BJ)": 7.94, "r²SCAN-D4": 7.69, "B2GP-PLYP-D3(BJ)": 7.89, "CCSD(T)": 7.97}, {"member": "TiCl(OH)2 (X = Cl)", "ωB97M-V": 8.09, "PBE0-D3(BJ)": 7.94, "r²SCAN-D4": 7.69, "B2GP-PLYP-D3(BJ)": 7.85, "CCSD(T)": 7.93}, {"member": "Ti(NMe2)(OH)2 (X = NMe2, dimethylamido)", "ωB97M-V": 6.65, "PBE0-D3(BJ)": 6.53, "r²SCAN-D4": 6.35, "B2GP-PLYP-D3(BJ)": 6.35, "CCSD(T)": 6.47}, {"member": "Ti(OH)3 (X = OH, hydroxo)", "ωB97M-V": 7.46, "PBE0-D3(BJ)": 7.34, "r²SCAN-D4": 7.13, "B2GP-PLYP-D3(BJ)": 7.28, "CCSD(T)": 7.37}], "agreement": {"margin": 0.05, "all methods": {"on_each_member's_sign": {"agree": 5, "disagree": 0}, "on_each_pair's_order": {"agree": 9, "disagree": 0, "too_close_to_tell": 1}}, "PBE0-D3(BJ) against ωB97M-V": {"on_each_member's_sign": {"agree": 5, "disagree": 0}, "on_each_pair's_order": {"agree": 9, "disagree": 0, "too_close_to_tell": 1}, "mean_difference": -0.126, "mean_absolute_difference_as_percent_of_the_mean_size": 1.7, "mean_absolute_difference_in_changes_between_members_as_percent_of_their_mean_size": 1.5}, "r²SCAN-D4 against ωB97M-V": {"on_each_member's_sign": {"agree": 5, "disagree": 0}, "on_each_pair's_order": {"agree": 9, "disagree": 0, "too_close_to_tell": 1}, "mean_difference": -0.336, "mean_absolute_difference_as_percent_of_the_mean_size": 4.5, "mean_absolute_difference_in_changes_between_members_as_percent_of_their_mean_size": 7.6}, "B2GP-PLYP-D3(BJ) against ωB97M-V": {"on_each_member's_sign": {"agree": 5, "disagree": 0}, "on_each_pair's_order": {"agree": 9, "disagree": 0, "too_close_to_tell": 1}, "mean_difference": -0.234, "mean_absolute_difference_as_percent_of_the_mean_size": 3.2, "mean_absolute_difference_in_changes_between_members_as_percent_of_their_mean_size": 8.8}, "CCSD(T) against ωB97M-V": {"on_each_member's_sign": {"agree": 5, "disagree": 0}, "on_each_pair's_order": {"agree": 9, "disagree": 0, "too_close_to_tell": 1}, "mean_difference": -0.142, "mean_absolute_difference_as_percent_of_the_mean_size": 1.9, "mean_absolute_difference_in_changes_between_members_as_percent_of_their_mean_size": 7.1}}}, {"quantity": "the adiabatic electron affinity, in eV", "methods_and_checks": ["Single points in PySCF, in a triple-zeta basis with diffuse functions (quadruple zeta for CCSD(T)), on ωB97X-D3(BJ) structures, with a shared spin–orbit shift and, unless the value is vertical, zero-point energy. A member may never have been made. Each ion has the lowest form that any start reached. Other isomers weren't searched for, and may lie lower. The check that follows covers only the members that are marked as within it. On 36 measured adiabatic electron affinities of transition metals' compounds (mostly oxides and carbonyls, with only two halides), ωB97M-V is off by a mean of 0.20 eV (9.8%), which passes the limit of 12% that was set beforehand, as do its trends."], "members": [{"member": "TiCp(OH)2 (X = Cp)", "note": "The singlet of TiCp(OH)2⁻ lies too close to its triplet to be sure of its spin.", "ωB97M-V": 0.01, "PBE0-D3(BJ)": 0.0, "r²SCAN-D4": -0.01, "B2GP-PLYP-D3(BJ)": -0.1, "CCSD(T)": -0.09}, {"member": "TiF(OH)2 (X = F)", "note": "In the reference determinant of CCSD(T), TiF(OH)2⁻ is a mixture of spins (⟨S²⟩ is 0.47, against 0.00 for a pure singlet), which makes CCSD(T) less sure.", "ωB97M-V": 0.41, "PBE0-D3(BJ)": 0.29, "r²SCAN-D4": 0.35, "B2GP-PLYP-D3(BJ)": 0.34, "CCSD(T)": 0.41}, {"member": "TiCl(OH)2 (X = Cl)", "note": "The singlet of TiCl(OH)2⁻ lies too close to its triplet to be sure of its spin.", "ωB97M-V": 0.67, "PBE0-D3(BJ)": 0.66, "r²SCAN-D4": 0.55, "B2GP-PLYP-D3(BJ)": 0.58, "CCSD(T)": 0.55}, {"member": "Ti(NMe2)(OH)2 (X = NMe2, dimethylamido)", "note": "The methods disagree on the spin of Ti(NMe2)(OH)2⁻: the triplet is lower in PBE0-D3(BJ), by up to 0.04 eV. The relaxed Ti(NMe2)(OH)2⁻ is taken as the singlet in every method.", "ωB97M-V": 0.05, "PBE0-D3(BJ)": -0.05, "r²SCAN-D4": 0.03, "B2GP-PLYP-D3(BJ)": 0.06, "CCSD(T)": 0.2}, {"member": "Ti(OH)3 (X = OH, hydroxo)", "ωB97M-V": 0.18, "PBE0-D3(BJ)": 0.06, "r²SCAN-D4": 0.12, "B2GP-PLYP-D3(BJ)": 0.18, "CCSD(T)": 0.3}], "agreement": {"margin": 0.05, "all methods": {"on_each_member's_sign": {"agree": 3, "disagree": 0, "too_close_to_tell": 2}, "on_each_pair's_order": {"agree": 9, "disagree": 0, "too_close_to_tell": 1}}, "PBE0-D3(BJ) against ωB97M-V": {"on_each_member's_sign": {"agree": 3, "disagree": 0, "too_close_to_tell": 2}, "on_each_pair's_order": {"agree": 9, "disagree": 0, "too_close_to_tell": 1}, "mean_difference": -0.072, "mean_absolute_difference_as_percent_of_the_mean_size": 27.3, "mean_absolute_difference_in_changes_between_members_as_percent_of_their_mean_size": 19.6}, "r²SCAN-D4 against ωB97M-V": {"on_each_member's_sign": {"agree": 3, "disagree": 0, "too_close_to_tell": 2}, "on_each_pair's_order": {"agree": 9, "disagree": 0, "too_close_to_tell": 1}, "mean_difference": -0.056, "mean_absolute_difference_as_percent_of_the_mean_size": 21.2, "mean_absolute_difference_in_changes_between_members_as_percent_of_their_mean_size": 14.3}, "B2GP-PLYP-D3(BJ) against ωB97M-V": {"on_each_member's_sign": {"agree": 3, "disagree": 0, "too_close_to_tell": 2}, "on_each_pair's_order": {"agree": 9, "disagree": 0, "too_close_to_tell": 1}, "mean_difference": -0.052, "mean_absolute_difference_as_percent_of_the_mean_size": 21.2, "mean_absolute_difference_in_changes_between_members_as_percent_of_their_mean_size": 19.6}, "CCSD(T) against ωB97M-V": {"on_each_member's_sign": {"agree": 3, "disagree": 0, "too_close_to_tell": 2}, "on_each_pair's_order": {"agree": 9, "disagree": 0, "too_close_to_tell": 1}, "mean_difference": 0.01, "mean_absolute_difference_as_percent_of_the_mean_size": 37.1, "mean_absolute_difference_in_changes_between_members_as_percent_of_their_mean_size": 45.2}}}, {"quantity": "the peak of the total cross section for ionisation by electrons, in Å²", "methods_and_checks": ["The binary-encounter-Bethe (BEB) model, on PySCF's Hartree–Fock orbitals with its threshold moved to DFT's ionisation energy, or on G₀W₀'s levels from ωB97X-D3(BJ). Both have core potentials beyond Ne. On 1 measured peak cross section of a transition metal's compound, BEB on Hartree–Fock's levels is off by 0.30 Å² (2.0%), but that is too few to judge."], "members": [{"member": "TiCp(OH)2 (X = Cp)", "BEB on Hartree–Fock's levels": 17.4, "BEB on G₀W₀'s levels": 20.0}, {"member": "TiF(OH)2 (X = F)", "BEB on Hartree–Fock's levels": 7.64, "BEB on G₀W₀'s levels": 9.05}, {"member": "TiCl(OH)2 (X = Cl)", "BEB on Hartree–Fock's levels": 9.91, "BEB on G₀W₀'s levels": 11.4}, {"member": "Ti(NMe2)(OH)2 (X = NMe2, dimethylamido)", "BEB on Hartree–Fock's levels": 14.9, "BEB on G₀W₀'s levels": 17.2}, {"member": "Ti(OH)3 (X = OH, hydroxo)", "BEB on Hartree–Fock's levels": 8.73, "BEB on G₀W₀'s levels": 10.3}], "agreement": {"BEB on G₀W₀'s levels against BEB on Hartree–Fock's levels": {"on_each_member's_sign": {"agree": 5, "disagree": 0}, "on_each_pair's_order": {"agree": 10, "disagree": 0}, "mean_difference": 1.87, "mean_absolute_difference_as_percent_of_the_mean_size": 16.0, "mean_absolute_difference_in_changes_between_members_as_percent_of_their_mean_size": 12.4}}}, {"quantity": "the mean static electronic polarisability, in Å³", "methods_and_checks": ["ωB97M-V without its VV10 term, in PySCF, with all electrons in x2c-TZVPPall and diffuse functions. The polarisability is the electronic part alone, from the dipole in small static fields. The check that follows covers only the members that are marked as within it. On 16 measured polarisabilities (of hydrides, halides, three metallocenes and OsO4), ωB97M-V is off by a mean of 0.31 Å³ (3.6%), which passes the limit of 6% that was set beforehand, as do its trends."], "members": [{"member": "TiCp(OH)2 (X = Cp)", "ωB97M-V": 13.6}, {"member": "TiF(OH)2 (X = F)", "ωB97M-V": 6.35}, {"member": "TiCl(OH)2 (X = Cl)", "ωB97M-V": 8.57}, {"member": "Ti(NMe2)(OH)2 (X = NMe2, dimethylamido)", "ωB97M-V": 12.3}, {"member": "Ti(OH)3 (X = OH, hydroxo)", "ωB97M-V": 7.26}]}]}